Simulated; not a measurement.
{"formula": "DyFe2Si2", "space_group": "I4/mmm", "property": "optical response and colour of a metal", "method": {"name": "r²SCAN", "program": "our DFT code", "known_error": "In our tests on 21 metals, its reflectance near 633 nm missed the measured one by 4 percentage points in the median, but by 19 to 28 in copper, TiN and AuAl₂, and in an earlier test by 38 in VN."}, "notes": ["The spectrum is that of independent particles, without local fields or spin–orbit coupling. The free electrons' damping isn't calculated, but taken as 0.1 eV. The transitions between bands are smeared by 0.1 eV, and their lifetimes, which would smooth peaks and dips, are left out.", "A reflectance is a flat surface's at normal incidence, and the colour is that of its mirror reflection in daylight. They and ε are means over polarisations. The film is free-standing and has that mean ε, and the sunlight is AM1.5G. The sphere is far smaller than the wavelength, and a value for a range is a mean over photon energy.", "These are the figures of the magnetic order that is given, and can change much with that order. The plasma energy and colour can be far off if the moments are false. The 4f electrons of Dy are held in the core, so every transition from or to them is missing.", "The lowest plasmon is taken as the first energy at which ε₁ rises through zero with an ε₂ under 2, or under 5 if that zero is sharp. The strongest peak of energy loss can lie far higher. Over 8 eV ε₁ often grazes zero, so the plasmon can be many eV wide, and another zero could have counted. Its energy hasn't been tested against measurement.", "The remaining notes are on the crystal's structure and ground state.", "Dy is calculated as trivalent, with its 4f electrons held in the core, so their moment and levels are left out. Its PAW file is pslibrary's, regenerated with an added f projector that was set by agreement with VASP.", "r²SCAN can give a metal moments that are too large, or that the real one lacks, and can choose the wrong order."], "structure": {"cell": {"a": 3.855, "c": 10.438}, "sites": [["Dy", "2a", 0, 0, 0], ["Fe", "4d", 0, 0.5, 0.25], ["Si", "4e", 0, 0, 0.3859]], "relaxed_in": "r²SCAN", "starting_structure": "a calculated one from the Materials Project"}, "values": {"unscreened_plasma_energy_of_free_electrons_eV": 3.98, "least_unscreened_plasma_energy_over_polarisations_eV": 3.51, "polarisation_of_plasmon_and_onset": "along c", "lowest_plasmon_eV": 17.03, "interband_onset_eV": null, "reflectance_percent": {"450 nm": 39, "550 nm": 46, "633 nm": 47, "650 nm": 47}, "permittivity_at_633_nm": {"ε1": 1.9, "ε2": 15}, "interband_ε2": {"0.5 eV": 41, "0.75 eV": 32, "1 eV": 26, "1.25 eV": 22, "1.5 eV": 20, "2 eV": 15, "3 eV": 12, "5 eV": 7.8}, "colour_CIELAB": {"L*": 73, "a*": 0, "b*": 6, "C*": 6}, "sunlight_absorbed_by_an_opaque_piece_percent": 47, "daylight_through_a_10_nm_film_percent": 32, "width_of_hyperbolic_range_eV": 0.0, "absorption_of_a_small_sphere_in_water_um2_per_um3": {"400 to 700 nm": 17, "700 to 1350 nm": 6.8}, "mean_interband_ε2_from_800_to_2500_nm": 27}, "ground_state": {"method": "r²SCAN", "program": "our DFT code", "energy_above_hull_meV_per_atom": 0, "magnetic_order_without_4f_moments": "ferromagnetic"}, "notes_on_the_results": {"notes": ["The free electrons' plasma energy is 3.98 eV (3.5 across c and 4.8 along c). The plasmon is given for light polarised along c, where the crystal conducts best. That polarisation's ε₁ first rises through zero at 1.90 eV, but with an ε₂ of 11 that is too damped to count as a plasmon. The lowest zero that is sharp, or has little loss, is the plasmon at 17.03 eV.", "Up to 8 eV, the mean ε₂ of the transitions between bands has a local peak of 9.4 at 5.9 eV. For light polarised along c, the ε₂ of the transitions between bands is already over 1 at 0.3 eV, the lowest energy that is looked at, so no onset is given. A clear window, in which it stays under 1 just above the plasmon, is looked for only where the plasmon lies under 5 eV.", "At 633 nm, depending on the polarisation, it reflects 49% across c and 42% along c, a contrast of 7 points.", "The absorption of a small sphere of it in water has no strong, clear peak between 0.5 and 5 eV, but rises to 56 μm² per μm³ by 5 eV. The sphere's plasmon needs ε₁ near −3.5 and a small ε₂.", "From 0.74 eV to 1.89 eV, ε₁ is negative for one polarisation and positive for another, and that is the widest of several such stretches. But to count as hyperbolic it has to be larger in size than ε₂ in both, and no such range is 0.05 eV wide. Within that stretch it comes nearest at 1.20 eV, where ε is 5.0 + 25i across c and −14 + 20i along c."]}, "run_times": {"this_property": ["Our DFT code, r²SCAN single point with independent-particle optics (5 atoms, 1,125 k-points, 40 empty bands, spin-polarised): 3.6 min on 4 vCPUs (AMD EPYC)."]}}